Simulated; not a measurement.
{"formula": "Ba5Pt2O9", "space_group": "P321", "property": "spin–orbit splittings at the band edges", "method": {"name": "r²SCAN with spin–orbit coupling", "program": "dft", "known_error": "In our tests on 11 semiconductors with no atom heavier than tellurium, r²SCAN's split-off energies were typically 5% under the measured ones (in Carrier and Wei, arXiv:cond-mat/0403409), while its gaps are usually too narrow, and its spin splittings have had only one test against measurement (Sakano et al., arXiv:1205.3005)."}, "notes": ["The bands, and so the gap, were made self-consistent with spin–orbit coupling, with no atom moved.", "Coordinates of k are in the reciprocal axes of the conventional cell.", "The remaining notes are on the crystal's structure and ground state.", "In our tests on compounds of Rh, Ir, Pd, Pt or Au with oxygen or a halogen, the gap in r²SCAN was typically 30 to 50% narrower than HSE06's, which may itself be too wide.", "With spin–orbit coupling a gap in r²SCAN is usually too narrow, so it needn't be nearer the real one than the gap without."], "caution": "Some of these results are doubtful; see the notes after them.", "values": {"r²SCAN_gap_without_the_coupling_eV": 2.4, "r²SCAN_gap_with_the_coupling_eV": 2.28, "valence_top_at": "near k = (0.1, 0.02, 0)", "conduction_bottom_at": "near k = (0, 0.49, 0.01)", "valence_spin_splitting_meV": 8, "valence_spin_splitting_coefficient_α_eV_Å": 0.08, "conduction_spin_splitting_meV": 1, "conduction_spin_splitting_coefficient_α_eV_Å": "under 0.05"}, "structure": {"cell": {"a": 10.189, "c": 8.925}, "sites": [["Ba", "1a", 0, 0, 0], ["Ba", "2d", "1/3", "2/3", 0.2466], ["Ba", "3e", 0.6339, 0, 0], ["Ba", "3f", 0.6698, 0, 0.5], ["Ba", "6g", 0.0314, 0.3346, 0.7361], ["Pt", "2c", 0, 0, 0.3458], ["Pt", "2d", "1/3", "2/3", 0.5912], ["Pt", "2d", "1/3", "2/3", 0.9001], ["O", "3f", 0.1484, 0, 0.5], ["O", "6g", 0.0069, 0.8329, 0.2215], ["O", "6g", 0.1719, 0.6497, 0.7458], ["O", "6g", 0.1755, 0.4897, 0.0251], ["O", "6g", 0.1764, 0.4939, 0.4663]], "relaxed_in": "r²SCAN", "starting_structure": "a calculated one from the Materials Project"}, "ground_state": {"method": "r²SCAN", "program": "dft", "energy_above_hull_meV_per_atom": 0, "magnetic_order": "none"}, "notes_on_the_results": {"notes": ["Without the coupling, the valence edge at Γ has three levels within 92 meV. With it, the second pair of levels there lies 93 meV lower than the first, and the third 202 meV lower. The closest fit to one threefold level has a split-off energy of 139 meV. That doesn't count as a value, since without the coupling another level lies only 97 meV beyond them, and may be among those pairs.", "Without the coupling, the conduction edge isn't a threefold level that lies clear of the other bands, so it gets no split-off energy.", "Spins at the valence edge: the band's two branches lie 8.3 meV apart. The edge lies 0.083 Å⁻¹ from Γ, where time reversal makes them meet, and 2.4 meV higher than the band there. Near Γ they part by 2αk, with a linear coefficient α of 0.08 eV Å in every direction. The spins keep mostly to one axis, along [0 0 1]. Their component along it makes up 90% of their squared length, with each direction of k weighted by its splitting squared. But the spin–orbit field that splits the branches keeps less to one axis than the spins do, since they follow it more fully along some axes than along others. The field's share, which is the largest α² over the sum of α² along α's three principal axes, is 51%, and counts as the overall share.", "Spins at the conduction edge: the band's two branches lie within 1 meV of each other. Near M they have no splitting that is linear in k, or one with a coefficient under 0.05 eV Å.", "The remaining notes are on the crystal's structure and ground state.", "The ground state's band edges weren't searched for again with spin–orbit coupling, so its gap with that may be too wide."]}, "run_times": {"this_property": ["r²SCAN+SOC single point with band energies (48 atoms, 18 k-points, with a search for the band edges): 1.8 h on 16 vCPUs (AMD EPYC)."]}}